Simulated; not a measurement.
{"series": "Responses to fields and strains: Fluorite oxides with 4 Yb on cation sites and 2 anion vacancies, in a cell of 32 formula units, stress-free", "what_changes": "the host", "about": "These values are gathered from the members' own records, and the series may have further members that aren't given here. A pair of members is compared in the methods that have both. The methods disagree on it if two put it in opposite orders, each by more than any stated margin, and it's otherwise too close to tell if one is within that margin. Signs are counted likewise. A percentage is null where the mean size is within the margin. Agreement between methods doesn't show that they're right.", "quantities": [{"quantity": "the polar phase's mean static permittivity", "methods_and_checks": ["DFT, for one domain at 0 K, from structures that the learned potential PET-MAD proposed. Each functional has its own relaxations. Against measurements, the static permittivity of stress-free cells in r²SCAN+rVV10 had errors of −31 to +145% (8 values) in HfO2 and its alloys and −11 to +27% (6 values) in ZrO2 and its alloys."], "members": [{"member": "Hf0.5Zr0.5O2", "r²SCAN+rVV10": 24.1, "r²SCAN": 24.6, "PBEsol": 25.7, "LDA": 25.0, "HSE06": 23.9}, {"member": "HfO2", "r²SCAN+rVV10": 21.9, "r²SCAN": 22.1, "PBEsol": 23.4, "LDA": 22.7, "HSE06": 21.6}, {"member": "ZrO2", "note": "In LDA and HSE06 the polar cell lies 26 to 29% of the way from the pure phase to the tetragonal phase, so its piezoelectric constants can be far from an undistorted one's. The polar phase's ions don't respond linearly to fields of ±1 MV/cm in r²SCAN+rVV10, so its linear values may hold only for much smaller ones. The polar phase's atoms moved further after its cell was relaxed, which leaves a stress of 0.3 GPa in LDA.", "r²SCAN+rVV10": 30.7, "r²SCAN": 30.1, "PBEsol": 30.8, "LDA": 34.2, "HSE06": 28.6}], "agreement": {"margin": 0.3, "all methods": {"on_each_member's_sign": {"agree": 3, "disagree": 0}, "on_each_pair's_order": {"agree": 3, "disagree": 0}}, "r²SCAN against r²SCAN+rVV10": {"on_each_member's_sign": {"agree": 3, "disagree": 0}, "on_each_pair's_order": {"agree": 3, "disagree": 0}, "mean_difference": 0.0333, "mean_absolute_difference_as_percent_of_the_mean_size": 1.7, "mean_absolute_difference_in_changes_between_members_as_percent_of_their_mean_size": 12.5}, "PBEsol against r²SCAN+rVV10": {"on_each_member's_sign": {"agree": 3, "disagree": 0}, "on_each_pair's_order": {"agree": 3, "disagree": 0}, "mean_difference": 1.07, "mean_absolute_difference_as_percent_of_the_mean_size": 4.2, "mean_absolute_difference_in_changes_between_members_as_percent_of_their_mean_size": 17.0}, "LDA against r²SCAN+rVV10": {"on_each_member's_sign": {"agree": 3, "disagree": 0}, "on_each_pair's_order": {"agree": 3, "disagree": 0}, "mean_difference": 1.73, "mean_absolute_difference_as_percent_of_the_mean_size": 6.8, "mean_absolute_difference_in_changes_between_members_as_percent_of_their_mean_size": 30.7}, "HSE06 against r²SCAN+rVV10": {"on_each_member's_sign": {"agree": 3, "disagree": 0}, "on_each_pair's_order": {"agree": 3, "disagree": 0}, "mean_difference": -0.867, "mean_absolute_difference_as_percent_of_the_mean_size": 3.4, "mean_absolute_difference_in_changes_between_members_as_percent_of_their_mean_size": 21.6}}}, {"quantity": "the polar phase's e33, in C/m²", "methods_and_checks": ["DFT, for one domain at 0 K, from structures that the learned potential PET-MAD proposed. Each functional has its own relaxations. Signs are for an axis along the polarisation, as counted from the fluorite structure. This quantity wasn't checked against measurements in HfO2 or ZrO2."], "members": [{"member": "Hf0.5Zr0.5O2", "PBEsol": -0.58, "LDA": -0.72, "HSE06": -0.39}, {"member": "HfO2", "r²SCAN": -0.62, "PBEsol": -0.58, "LDA": -0.74, "HSE06": -0.54}, {"member": "ZrO2", "note": "In LDA and HSE06 the polar cell lies 26 to 29% of the way from the pure phase to the tetragonal phase, so its piezoelectric constants can be far from an undistorted one's. The polar phase's ions don't respond linearly to fields of ±1 MV/cm in r²SCAN+rVV10, so its linear values may hold only for much smaller ones. The polar phase's atoms moved further after its cell was relaxed, which leaves a stress of 0.3 GPa in LDA.", "r²SCAN": -0.3, "PBEsol": -0.41, "LDA": 0.61, "HSE06": -0.22}]}, {"quantity": "the polar phase's d33 with its plane clamped, in pm/V", "methods_and_checks": ["DFT, for one domain at 0 K, from structures that the learned potential PET-MAD proposed. Each functional has its own relaxations. Signs are for an axis along the polarisation, as counted from the fluorite structure. This quantity wasn't checked against measurements in HfO2 or ZrO2."], "members": [{"member": "Hf0.5Zr0.5O2", "r²SCAN": -1.12, "PBEsol": -1.37, "LDA": -1.65, "HSE06": -0.81}, {"member": "HfO2", "r²SCAN": -1.46, "PBEsol": -1.26, "LDA": -1.68, "HSE06": -1.2}, {"member": "ZrO2", "note": "In LDA and HSE06 the polar cell lies 26 to 29% of the way from the pure phase to the tetragonal phase, so its piezoelectric constants can be far from an undistorted one's. The polar phase's softest strain has a modulus of 16 GPa in r²SCAN+rVV10, 44 GPa in r²SCAN, 43 GPa in PBEsol, 41 GPa in LDA and 47 GPa in HSE06, so the constants d that involve it are uncertain. The polar phase's ions don't respond linearly to fields of ±1 MV/cm in r²SCAN+rVV10, so its linear values may hold only for much smaller ones. The polar phase's atoms moved further after its cell was relaxed, which leaves a stress of 0.3 GPa in LDA.", "r²SCAN": -0.81, "PBEsol": -1.17, "LDA": 2.62, "HSE06": -0.62}]}, {"quantity": "the tetragonal phase's mean static permittivity", "methods_and_checks": ["DFT, for one domain at 0 K, from structures that the learned potential PET-MAD proposed. Each functional has its own relaxations. Against measurements, the static permittivity of stress-free cells in r²SCAN+rVV10 had errors of −31 to +145% (8 values) in HfO2 and its alloys and −11 to +27% (6 values) in ZrO2 and its alloys."], "members": [{"member": "Hf0.5Zr0.5O2", "note": "In r²SCAN+rVV10, r²SCAN, PBEsol and HSE06 the tetragonal cell has distorted with the cell's own period, and only 67 to 76% of the Hf and Zr that could have eight bonds keep them. That can halve its permittivity.", "r²SCAN+rVV10": 31.8, "r²SCAN": 34.4, "PBEsol": 33.7, "LDA": 30.6, "HSE06": 31.8}, {"member": "HfO2", "note": "In r²SCAN+rVV10 it's nearer to the cubic phase than to the tetragonal one. In every method the tetragonal cell has distorted with the cell's own period, and only 24 to 52% of the Hf and Zr that could have eight bonds keep them. That can halve its permittivity. In r²SCAN+rVV10 the tetragonal cell would deform if it were wholly free, so its permittivity is only that of a held cell. The other methods weren't tested for that. The tetragonal phase's atoms moved further after its cell was relaxed, which leaves a stress of 0.7 GPa in r²SCAN+rVV10.", "PBEsol": 28.6, "LDA": 29.3, "HSE06": 26.2}, {"member": "ZrO2", "r²SCAN+rVV10": 33.2, "r²SCAN": 35.0, "PBEsol": 35.8, "LDA": 32.6, "HSE06": 33.8}]}, {"quantity": "the monoclinic phase's mean static permittivity", "methods_and_checks": ["DFT, for one domain at 0 K, from structures that the learned potential PET-MAD proposed. Each functional has its own relaxations. Against measurements, the static permittivity of stress-free cells in r²SCAN+rVV10 had errors of −31 to +145% (8 values) in HfO2 and its alloys and −11 to +27% (6 values) in ZrO2 and its alloys."], "members": [{"member": "Hf0.5Zr0.5O2", "r²SCAN+rVV10": 17.5, "r²SCAN": 17.9, "PBEsol": 18.4, "LDA": 17.4, "HSE06": 17.3}, {"member": "HfO2", "r²SCAN+rVV10": 16.4, "r²SCAN": 16.8, "PBEsol": 17.4, "LDA": 16.6, "HSE06": 16.3}, {"member": "ZrO2", "r²SCAN+rVV10": 18.7, "r²SCAN": 19.2, "PBEsol": 19.6, "LDA": 18.4, "HSE06": 18.5}], "agreement": {"margin": 0.2, "all methods": {"on_each_member's_sign": {"agree": 3, "disagree": 0}, "on_each_pair's_order": {"agree": 3, "disagree": 0}}, "r²SCAN against r²SCAN+rVV10": {"on_each_member's_sign": {"agree": 3, "disagree": 0}, "on_each_pair's_order": {"agree": 3, "disagree": 0}, "mean_difference": 0.433, "mean_absolute_difference_as_percent_of_the_mean_size": 2.5, "mean_absolute_difference_in_changes_between_members_as_percent_of_their_mean_size": 4.3}, "PBEsol against r²SCAN+rVV10": {"on_each_member's_sign": {"agree": 3, "disagree": 0}, "on_each_pair's_order": {"agree": 3, "disagree": 0}, "mean_difference": 0.933, "mean_absolute_difference_as_percent_of_the_mean_size": 5.3, "mean_absolute_difference_in_changes_between_members_as_percent_of_their_mean_size": 4.3}, "LDA against r²SCAN+rVV10": {"on_each_member's_sign": {"agree": 3, "disagree": 0}, "on_each_pair's_order": {"agree": 3, "disagree": 0}, "mean_difference": -0.0667, "mean_absolute_difference_as_percent_of_the_mean_size": 1.1, "mean_absolute_difference_in_changes_between_members_as_percent_of_their_mean_size": 21.7}, "HSE06 against r²SCAN+rVV10": {"on_each_member's_sign": {"agree": 3, "disagree": 0}, "on_each_pair's_order": {"agree": 3, "disagree": 0}, "mean_difference": -0.167, "mean_absolute_difference_as_percent_of_the_mean_size": 1.0, "mean_absolute_difference_in_changes_between_members_as_percent_of_their_mean_size": 4.3}}}]}